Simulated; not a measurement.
{"formula": "Bi6CrO12", "space_group": "R-3", "property": "band gap under pressure", "method": {"name": "r²SCAN, from cells of slightly less and more volume with the shape and atoms relaxed, at 0 K", "program": "dft", "known_error": "In our tests of r²SCAN on nine mostly stiff crystals without moments, the gap's dE/d ln V was on average 1.0 eV from the measured one and its dE/dP 7 meV per GPa, though a soft crystal's error per GPa can be many times that."}, "notes": ["The slopes leave out spin–orbit coupling, which can change them."], "caution": "Some of these results are doubtful; see the notes after them.", "structure": {"cell": {"a": 10.224, "c": 9.238}, "sites": [["Bi", "18f", 0.05, 0.244, 0.6621], ["Cr", "3a", 0, 0, 0], ["O", "18f", 0.0412, 0.2043, 0.3882], ["O", "18f", 0.0413, 0.1669, 0.8878]], "relaxed_in": "r²SCAN", "starting_structure": "a calculated one from the Alexandria database"}, "values": {"gap_slope_with_pressure_meV_per_GPa": -30.1, "gap_slope_with_log_volume_eV": 2.35, "least_direct_gap_slope_with_log_volume_eV": 2.57, "hydrostatic_bulk_modulus_GPa": 78.1}, "ground_state": {"method": "r²SCAN", "program": "dft", "energy_above_hull_meV_per_atom": 141, "band_gap_eV": 0.53, "band_gap_with_spin_orbit_eV": 0.49, "magnetic_order": "none"}, "notes_on_the_results": {"notes": ["With 2% less and more volume (steps of 0.02 in ln V), and the shape and atoms relaxed, the pressure changes by +1.74 and −1.38 GPa, which is a bulk modulus of 78.1 GPa. Each 1% of volume changes a by 0.41% and c by 0.19%.", "The r²SCAN gap changes by −45 meV when squeezed and by +49 meV when stretched, so dE/d ln V is 2.35 eV and dE/dP is −30.1 meV per GPa.", "The least direct gap changes by −51 meV when squeezed and by +52 meV when stretched, so its dE/d ln V is 2.57 eV and its dE/dP is −32.9 meV per GPa.", "In this method a strain lowers the structure's energy, so it is mechanically unstable, and these results are for it with its symmetry kept.", "The remaining notes are on the crystal's structure and ground state.", "At its size, the gap in r²SCAN is typically 20 to 40% too narrow, by our tests, and can be under half the real one."]}, "run_times": {"this_property": ["r²SCAN relaxation in a fixed cell, 5 runs (19 atoms, 160 k-points): from 9 s (1 step) to 31 s (7 steps) on 16 vCPUs (AMD EPYC), summing to 95 s.", "r²SCAN single point with band energies, 3 runs (19 atoms, 100 k-points): from 7 s (bands at 26 k-points) to 9 s (bands at 39 k-points) on 16 vCPUs, summing to 24 s.", "Together these used 32 vCPU-minutes."]}}